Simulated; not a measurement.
{"material": "amorphous Fe₇₀B₃₀", "nominal_atomic_percent": {"B": 30.0, "Fe": 70.0}, "how_its_cells_were_made": "The learned potential PET-OMat-S 1.0 cooled 4 melts of about 100 atoms (starting temperature 2400 to 2600 K) at 65 to 71 K/ps, with its pressure corrected to DFT's, to 45% of their starting temperature, and then to 300 K in a few ps. VASP, in r²SCAN at one k-point, with collinear spin from a ferromagnetic start, then relaxed each glass's atoms and volume at 0 K. So fast a quench leaves more disorder than a real glass has, and the composition may really crystallise or unmix.", "cell": "Number 2 of 4. One cell's values scatter about the glass's.", "atoms_in_the_cell": {"B": 30, "Fe": 70}, "structure": {"method": "A learned potential's quench, relaxed in r²SCAN by VASP.", "cubic_cell_side_angstrom": 9.941, "positions_angstrom": {"B": [[6.15, 5.71, 6.85], [7.45, 2.74, 8.8], [8.02, 6.62, 4.43], [5.99, 1.84, 1.74], [3.39, 5.04, 1.85], [9.16, 1.69, 1.62], [1.87, 4.97, 5.12], [0.02, 8.0, 7.2], [4.07, 1.93, 7.48], [9.07, 1.49, 5.03], [9.01, 9.68, 9.76], [7.38, 5.33, 5.55], [6.91, 9.07, 6.69], [8.59, 6.98, 9.7], [2.41, 1.97, 4.95], [4.49, 1.82, 2.69], [9.5, 3.93, 3.67], [1.38, 6.53, 4.25], [2.01, 5.15, 9.14], [1.51, 1.86, 9.44], [6.29, 8.63, 8.33], [6.27, 4.68, 1.79], [6.99, 8.93, 2.42], [1.24, 9.63, 3.12], [0.73, 2.29, 0.96], [3.65, 4.89, 0.05], [9.76, 3.96, 6.97], [5.68, 9.84, 9.43], [2.38, 8.74, 9.49], [1.15, 8.96, 6.25]], "Fe": [[1.39, 6.85, 6.3], [8.1, 3.36, 5.38], [4.79, 9.07, 5.19], [9.2, 1.76, 9.54], [1.43, 4.85, 3.06], [1.66, 4.76, 7.17], [0.75, 0.04, 8.18], [7.24, 8.61, 4.5], [4.42, 8.17, 9.35], [2.87, 0.46, 6.35], [3.1, 6.68, 2.97], [5.09, 6.16, 0.85], [2.63, 6.77, 0.39], [8.13, 2.26, 3.26], [0.35, 5.88, 0.61], [5.94, 6.65, 4.84], [7.55, 4.73, 3.49], [1.4, 2.24, 7.4], [9.57, 5.37, 5.33], [5.8, 4.35, 9.14], [5.93, 3.06, 3.45], [8.78, 8.17, 1.47], [5.41, 1.9, 9.5], [2.86, 1.69, 1.27], [4.91, 0.12, 1.33], [9.47, 3.81, 1.66], [0.28, 3.81, 9.05], [9.75, 8.02, 4.61], [7.37, 3.07, 0.91], [5.23, 7.55, 6.94], [0.91, 2.06, 3.05], [0.8, 0.15, 0.96], [0.52, 7.99, 9.51], [3.35, 3.5, 6.21], [3.91, 5.74, 8.05], [6.72, 6.55, 8.68], [3.26, 3.4, 3.62], [7.38, 0.58, 8.36], [6.59, 8.16, 0.5], [6.99, 1.04, 5.56], [6.1, 2.63, 7.2], [9.59, 6.05, 8.06], [2.39, 8.43, 4.56], [8.38, 8.4, 8.35], [3.26, 0.59, 9.03], [1.99, 3.91, 0.94], [1.0, 7.68, 2.35], [4.63, 1.77, 5.16], [9.36, 6.1, 2.91], [5.11, 0.18, 7.37], [3.2, 3.24, 8.82], [4.63, 3.46, 1.3], [2.85, 8.95, 1.64], [5.57, 4.22, 5.46], [6.05, 0.54, 3.41], [7.85, 5.44, 0.7], [7.96, 7.13, 6.45], [3.59, 6.2, 5.49], [0.91, 0.57, 4.99], [7.78, 4.5, 7.5], [2.91, 8.28, 7.43], [3.22, 0.52, 3.58], [7.51, 0.52, 1.14], [6.92, 6.81, 2.55], [4.94, 5.27, 3.23], [8.98, 0.07, 3.3], [8.93, 9.65, 6.26], [8.89, 2.08, 7.18], [0.75, 3.16, 5.22], [4.91, 8.2, 2.88]]}}, "density": {"method": "The volume that VASP's r²SCAN gave after the learned potential's quench.", "known_error": "Against 31 measured amorphous metals it was 3% high on average, and its root-mean-square error in a change was 9%.", "g_per_cm3": 7.16}}